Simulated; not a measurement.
{"step": "N(CH3)2* + N2H4* → HN(CH3)2* + NH2NH*", "face": "Mo(111)", "about": "Part of a network of reactions for the thermal atomic layer deposition of Mo on itself. The slab was cut from the crystal at rev-vdW-DF2's lattice (a = 3.149 Å), and is 9.7 Å thick, with its lowest 50% of atoms held. In rev-vdW-DF2 its surface energy is 8% above that of the lowest face that was tried, (110). In rev-vdW-DF2's tests of this slab with Cl, CO and an adatom, a finer k-mesh than the energies' moved an energy of adsorption by up to 0.03 eV (1.5%), a wider cell (where the site was the same) by 0.010 eV (0.6%), and more held layers by 0.06 eV (3.7%), where the percentages are of those energies' mean size.", "method": "Plane-wave PAW DFT in our DFT code. rev-vdW-DF2 made the structures and vibrations, from starts that learned potentials proposed, and r²SCAN+rVV10, optB88-vdW and RPBE are single points on those structures. optB88-vdW is close kin to rev-vdW-DF2, so their agreement shows little, and RPBE has no dispersion, so it binds large fragments too weakly. A star marks what is adsorbed. Each fragment is alone in its cell on a clean face, where a film that grows is crowded and rough. Energies are electronic, with no zero-point energy unless they say so. The slab is Mo84, with its lowest 42 atoms held, in a cell of 1.20 nm² by 27.5 Å, with a dipole correction. Its k-mesh is 2×2 shifted for structures and 3×3 shifted for energies, which are extrapolated from a Gaussian smearing of 0.2 eV. Each energy had a search for lower electronic states. rev-vdW-DF2's also tested for a magnet, and the other methods have spin only where it found one. Wavenumbers are with the slab held still, so by the reduced mass the stretch of a bond to one of its atoms is too low, by up to about half where that atom is much the lighter. Reactants and products are each at their lowest found, and apart, from runs that aren't among those timed here. Atoms count as bonded within 1.22 times the sum of their covalent radii plus 0.1 Å, and hollows of different stacking aren't told apart.", "search": "The learned potential PET-MAD began 18 scans and 40 guesses with the bonds half made, and refined the lowest, which it also tried at 24 other places. Another learned potential climbed from 32 copies of the lowest tops. DFT tried 4 of the lowest paths, and a lower one may exist. Moves between sites and conformers are taken to be faster than the step. One calculator jumped between all these structures, which is the likely cause of any warning on its trajectory's energy.", "known_errors": ["Against 15 barriers of small molecules on Ru, Rh, Ir and NiAl, derived from measurements (three are those of functionals that match molecular beams, one of them RPBE), the mean absolute error was 0.41 eV (46% of the mean size) in rev-vdW-DF2, 0.50 (55%) in r²SCAN+rVV10, 0.35 (39%) in optB88-vdW and 0.16 (18%) in RPBE. On average rev-vdW-DF2 put the 7 from the gas 0.56 eV (77%) too low, the 5 splittings on the surface 0.29 eV (31%) too low and the 3 recombinations 0.28 eV (22%) too high. In rev-vdW-DF2, 29 differences between them of over 0.2 eV (0.87 on average) were 58% off, and 86% had the right sign. So rev-vdW-DF2 missed our pass mark (0.2 eV and 25%, with differences under 50% off and 85% right in sign). RPBE met it. Trends between faces are barely tested. No measured case had a halogen, a precursor or a large ligand, or was on Mo or a silicide.", "A random 162 steps were searched again on PET-MAD alone, about three times as hard and from another seed. In rev-vdW-DF2 its top was over 0.1 eV lower (about 14% of a typical barrier) in 24, and that much higher in 11. Only 10 of the lower ones were converged saddles that lead to the products, and those were at most 0.5 eV lower.", "As a test of the program alone, VASP made r²SCAN+rVV10 single points on the same structures for 1099 steps of smaller fragments without spin. Its barriers differed from our DFT code's by a mean 0.004 eV (0.6% of their mean size), and by at most 0.03."], "outcome": "The top is a saddle that was converged on DFT's forces, with a negative curvature along its mode. DFT relaxations from its two sides gave the structures before and after it. Those could stop at 0.05 eV/Å, so either may be a shelf and no true minimum.", "top_above_the_reactants_eV": {"rev-vdW-DF2": 0.35, "r²SCAN+rVV10": 0.41, "optB88-vdW": 0.32, "RPBE": 0.18, "range": "0.23 eV, 73% of their mean size (0.09 eV without RPBE)"}, "reaction_energy_eV": {"rev-vdW-DF2": -0.54, "r²SCAN+rVV10": -0.51, "optB88-vdW": -0.57, "RPBE": -0.8, "range": "0.29 eV, 48% of their mean size (0.06 eV without RPBE)", "signs": "agree"}, "rates": {"about": "By transition-state theory, at kT/h over the highest in free energy of the top and the two sides, with no tunnelling, diffusion or count of equivalent paths. Where two fragments meet, a constant is per site, and is to be multiplied by both coverages. The adsorbate's atoms vibrate harmonically on a rigid slab, with imaginary modes and those under 50 cm⁻¹ raised to that, which understates the entropy of what is loosely bound.", "°C": [200, 300, 400], "forward": {"rev-vdW-DF2_zero_point_change_to_the_top_eV": -0.1, "rev-vdW-DF2_prefactor_over_the_top_at_300_°C_per_s": "5.7e+12", "log10_rate_constant_per_s": {"rev-vdW-DF2": [10.1, 10.6, 10.9], "r²SCAN+rVV10": [9.4, 10.0, 10.5], "optB88-vdW": [10.4, 10.8, 11.2], "RPBE": [11.9, 12.1, 12.2], "range": [2.5, 2.1, 1.7], "range_without_RPBE": [1.0, 0.8, 0.7]}}, "backward": {"rev-vdW-DF2_zero_point_change_to_the_top_eV": -0.16, "rev-vdW-DF2_prefactor_over_the_top_at_300_°C_per_s": "1.6e+12", "log10_rate_constant_per_s": {"rev-vdW-DF2": [4.5, 5.9, 6.8], "r²SCAN+rVV10": [4.1, 5.5, 6.5], "optB88-vdW": [4.4, 5.8, 6.8], "RPBE": [3.5, 5.0, 6.1], "range": [1.0, 0.9, 0.7], "range_without_RPBE": [0.4, 0.4, 0.3]}}}, "in_rev-vdW-DF2": {"apart": {"N(CH3)2*": "N to 2 Mo", "N2H4*": "N to 1 Mo (×2)", "HN(CH3)2*": "N to 1 Mo", "NH2NH*": "N to 2 Mo; N to 1 Mo"}, "along_the_path": {"before": {"eV_against_the_top_on_the_structures_mesh": -0.07, "parting_N10–H11_Å": 1.06, "forming_N5–H11_Å": 1.89, "bonded": "N to 1 Mo (×3)"}, "top": {"eV_against_the_top_on_the_structures_mesh": 0.0, "parting_N10–H11_Å": 1.2, "forming_N5–H11_Å": 1.44, "bonded": "N to 1 Mo (×3)"}, "after": {"eV_against_the_top_on_the_structures_mesh": -0.69, "parting_N10–H11_Å": 2.92, "forming_N5–H11_Å": 1.03, "bonded": "N to 1 Mo (×2); N to 2 Mo"}}, "at_the_top": {"bonds_to_the_slab_Å": {"N5–Mo(s)": [2.12], "N10–Mo(s)": [2.27], "N13–Mo(s)": [2.31]}, "own_bonds_Å": {"C1–N5": 1.47, "N5–C6": 1.47, "N10–H11": 1.2, "N10–N13": 1.46}, "bader_charge_e": -0.58, "bader_charges_e": {"C1": 0.31, "N5": -1.1, "C6": 0.3, "N10": -0.81, "N13": -0.75}, "work_function_eV": {"clean": 4.27, "with_it": 3.44}, "d_band_centre_of_the_bonded_atoms_when_clean_eV": -0.13, "largest_move_of_a_slab_atom_Å": 0.16, "wavenumbers_cm-1": "717i 44 80 95 145 161 184 216 225 252 279 311 356 468 498 687 725 891 912 1025 1061 1064 1105 1112 1204 1213 1259 1378 1399 1413 1418 1430 1434 1451 1535 1631 2836 2854 2918 2925 2974 2986 3090 3165 3310", "structure_Å": "C1 0.00 0.00 2.89; H2 -0.95 0.46 3.20; H3 0.53 0.71 2.24; H4 0.60 -0.16 3.81; N5 -0.22 -1.27 2.18; C6 -0.82 -2.27 3.08; H7 -1.81 -1.94 3.44; H8 -0.17 -2.43 3.97; H9 -0.94 -3.22 2.55; N10 2.17 -2.20 1.56; H11 1.11 -1.74 1.89; H12 2.27 -3.09 2.11; N13 3.28 -1.31 1.87; H14 4.17 -1.84 1.75; H15 3.23 -0.97 2.84; Mo(s) -0.77 -1.36 0.14; Mo(s) 1.79 -1.89 -0.65; Mo(s) 3.57 0.11 0.07"}}, "run_times": ["a search for a fragment's poses with the learned potential PET-MAD (93 atoms): 336 s on 16 vCPUs (Intel Xeon).", "a search for a step's saddles with the learned potential PET-MAD (99 atoms): 806 s on 16 vCPUs (Intel Xeon).", "rev-vdW-DF2 search for a saddle and its ends in our DFT code, with the learned potential PET-MAD choosing the steps, 2 runs (99 atoms): 925 to 1,490 s each on 16 vCPUs (AMD EPYC, Intel Xeon).", "rev-vdW-DF2 relaxation of a slab in our DFT code (84 atoms): 71 s on 16 vCPUs (Intel Xeon).", "rev-vdW-DF2 single point on a slab in our DFT code, with a search for lower electronic states, 3 runs (84 to 99 atoms): 73 to 595 s each on 16 vCPUs (AMD EPYC, Intel Xeon).", "r²SCAN+rVV10 single point on a slab in our DFT code, with a search for lower electronic states, 2 runs (84 to 99 atoms): 220 to 221 s each on 16 vCPUs (AMD EPYC).", "optB88-vdW single point on a slab in our DFT code, with a search for lower electronic states, 2 runs (84 to 99 atoms): 70 to 95 s each on 16 vCPUs (AMD EPYC).", "RPBE single point on a slab in our DFT code, with a search for lower electronic states, 2 runs (84 to 99 atoms): 80 to 141 s each on 16 vCPUs (AMD EPYC, Intel Xeon).", "searches for saddles and their ends with a learned potential, and not DFT (99 atoms): 21 s on one shared H100.", "rev-vdW-DF2 force constants of an adsorbate by finite differences in our DFT code, 3 runs (99 atoms): 751 to 2,467 s each on 16 vCPUs (AMD EPYC, Intel Xeon)."]}